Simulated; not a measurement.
{"formula": "ZrICl2", "space_group": "Cmcm", "property": "band gap", "method": {"name": "HSE06, without phonons or spin–orbit coupling", "program": "dft", "known_error": "We have no test on such magnets, and in our tests on 44 magnetic insulators of 3d metals HSE06 missed the measured gap by 0.7 eV on average."}, "notes": ["Whether the gap is direct is judged in the zone of the magnetic cell, which is twice as large as the crystal's primitive cell and folds its bands.", "Spin–orbit coupling, which is left out, may narrow this gap.", "In our tests on 207 iodides, it took 0.2 eV off the gap in the median, and up to 0.5.", "HSE06 with spin–orbit coupling isn't set up here for magnets.", "The remaining notes are on the crystal's structure and ground state.", "r²SCAN+rVV10 can choose the wrong magnetic order, or give one to a crystal that really has none."], "values": {"band_gap_eV": 0.88, "gap_type": "indirect", "least_direct_gap_eV": 1.03, "band_gap_with_spin_orbit_eV": null, "sizes_of_the_largest_moments_within_atomic_spheres_μB": {"Zr": 0.23}}, "structure": {"cell": {"a": 11.275, "b": 7.212, "c": 6.193}, "sites": [["Zr", "4a", 0, 0, 0], ["I", "4c", 0, 0.3399, 0.25], ["Cl", "8g", 0.1575, 0.864, 0.25]], "relaxed_in": "r²SCAN+rVV10", "starting_structure": "a calculated one from the Open Quantum Materials Database"}, "ground_state": {"method": "r²SCAN+rVV10", "program": "dft", "energy_above_hull_meV_per_atom": 19, "band_gap_eV": 0.17, "magnetic_order": "antiferromagnetic"}, "run_times": {"this_property": ["HSE06 single point with band energies, 15 runs (16 atoms, 18 k-points, spin-polarised): from 24 s (bands at 5 k-points) to 3.2 min (bands at 9 k-points) on 16 vCPUs, summing to 17 min."]}}